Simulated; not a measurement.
{"formula": "Ba3InSe4Br", "space_group": "I4/mcm", "property": "Bader charges", "method": {"name": "r²SCAN+rVV10, with Bader's analysis of the density", "program": "our DFT code", "known_error": "In our tests on over 100 crystals, our DFT code's and VASP's mean charges of an element differed by 0.01 e in the median, and by about 0.3 e at most, in perchlorates, where our DFT code's match a calculation with all the electrons."}, "notes": ["Sites are numbered by element in the order of the structure's list, and are given only where an element's atoms differ by 0.05 e or more.", "A Bader charge is not an oxidation state: in a salt it's usually smaller, and in an alloy it also counts how the atoms share the space.", "Our own script averages the atoms' charges, and gives any maximum of the density on a bond between two like atoms of a non-metal or metalloid to those atoms.", "The remaining notes are on the crystal's structure and ground state.", "The gap in r²SCAN+rVV10 is typically 20 to 30% too narrow, by our tests."], "values": {"mean_charges_e": {"Ba": 1.48, "In": 1.14, "Se": -1.19, "Br": -0.81}, "charges_of_unlike_sites_e": {"Ba1": 1.55, "Ba2": 1.44}, "mean_basin_volumes_Å3": {"Ba": 27.1, "In": 19.2, "Se": 36.7, "Br": 33.9}}, "structure": {"cell": {"a": 8.663, "c": 14.992}, "sites": [["Ba", "4a", 0, 0, 0.25], ["Ba", "8h", 0.1506, 0.6506, 0], ["In", "4b", 0, 0.5, 0.25], ["Se", "16l", 0.1614, 0.6614, 0.3578], ["Br", "4c", 0, 0, 0]], "relaxed_in": "r²SCAN+rVV10", "starting_structure": "a calculated one from the Open Quantum Materials Database"}, "ground_state": {"method": "r²SCAN+rVV10", "program": "our DFT code", "energy_above_hull_meV_per_atom": 0, "magnetic_order": "none"}, "run_times": {"this_property": ["Our DFT code, r²SCAN+rVV10 single point with Bader charges (18 atoms, 75 k-points): 48 s on 4 vCPUs (AMD EPYC)."]}}